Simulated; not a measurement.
{"formula": "MnZn2Ga", "space_group": "P4/mmm", "property": "electric field gradients and quadrupole couplings", "method": {"name": "r²SCAN", "program": "dft", "known_error": "In our tests on 74 crystals, none a known magnet or with a U, 83 quadrupole couplings lay typically 10% from the measured ones, but small ones can be far off, and in four salts with nearly degenerate d orbitals Fe's Mössbauer splittings were mostly 1.6 to 3 times too large."}, "notes": ["The gradients are for atoms at rest. Vzz is the tensor's principal value of largest size. A coupling is the size of eQVzz/h, for the isotope's tabulated quadrupole moment Q (Stone, IAEA, INDC(NDS)-0833, 2021).", "The gradients are those of the magnetic state, whose order, uneven filling of the orbitals or slight distortion can give a site a gradient or an asymmetry that the structure's symmetry forbids. Where it makes a site's atoms differ, the largest is given. An NQR line leaves out the hyperfine field of that order, which would split it.", "The remaining notes are on the crystal's structure and ground state.", "r²SCAN can give a metal moments that are too large, or that the real one lacks, and can choose the wrong order."], "caution": "Some of these results are doubtful; see the notes after them.", "structure": {"cell": {"a": 3.781, "c": 3.911}, "sites": [["Mn", "1a", 0, 0, 0], ["Zn", "2e", 0, 0.5, 0.5], ["Ga", "1c", 0.5, 0.5, 0]], "relaxed_in": "r²SCAN", "starting_structure": "a calculated one from the Alexandria database"}, "values": {"sites": {"Mn": {"Vzz_1e21_V_per_m2": -0.13, "asymmetry": 0.0, "isotope": "55Mn", "quadrupole_coupling_size_MHz": 1.05, "highest_NQR_line_MHz": 0.315}, "Zn": {"Vzz_1e21_V_per_m2": 2.62, "asymmetry": 0.29, "isotope": "67Zn", "quadrupole_coupling_size_MHz": 7.73, "highest_NQR_line_MHz": 2.28}, "Ga": {"Vzz_1e21_V_per_m2": 4.87, "asymmetry": 0.0, "Vzz_axis": "along c", "isotope": "69Ga", "quadrupole_coupling_size_MHz": 20.1, "highest_NQR_line_MHz": 10.1}}}, "ground_state": {"method": "r²SCAN", "program": "dft", "energy_above_hull_meV_per_atom": 0, "magnetic_order": "ferromagnetic", "kind_of_order_is_decided_in_this_method": false}, "notes_on_the_results": {"notes": ["By Löwdin's projections, Ga's p orbital along the axis of Vzz holds 1.08 electrons, and the two across it 1.09 each on average. These counts move charge from anions to cations, so they compare only between sites with like neighbours, and to about 0.03 electron. In our tests an imbalance of under 0.2 electron followed the gradient poorly.", "At Mn and Zn, a coarser mesh of k-points may change the gradient by up to a quarter, or by 0.04 × 10²¹ V/m² where it is small.", "The remaining notes are on the crystal's structure and ground state.", "The magnetic order is undecided, since the lowest states are too close to rank with confidence."]}, "run_times": {"this_property": ["r²SCAN single point with electric field gradients, 2 runs (4 atoms, spin-polarised): 28 s (6,750 k-points) and 60 s (17,640 k-points) on 16 vCPUs (AMD EPYC).", "r²SCAN single point (4 atoms, 3,888 k-points, spin-polarised): 58 s on 4 vCPUs (AMD EPYC).", "Together these used 27 vCPU-minutes."]}}